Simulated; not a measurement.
{"formula": "Ag6GaAl5", "space_group": "C2/m", "property": "plasma frequency and Fermi velocity", "method": {"name": "r²SCAN", "program": "The DFT code and BoltzTraP2 26.3.1", "known_error": "In our tests on 28 metals, its plasma frequencies missed the measured ones by 13% in the median and were mostly too high, most of all in the magnets Fe and FeSn, at 1.7 and 2.6 times the measured."}, "notes": ["BoltzTraP2 interpolated the bands from 6354 irreducible k-points. The sums over the Fermi surface are at 300 K, without spin–orbit coupling. The plasma frequency is Drude's, unscreened. All electrons are taken to have one mean free path λ, which isn't calculated. Correlations that make electrons heavier are left out."], "values": {"plasma_frequency_eV": 7.18, "rms_fermi_velocity_1e5_m_per_s": 10.3, "resistivity_times_mean_free_path_1e-16_ohm_m2": 10.4, "lowest_plasma_frequency_eV": 6.24, "highest_plasma_frequency_eV": 7.87, "resistivity_times_mean_free_path_along_best_axis_1e-16_ohm_m2": 8.7, "resistivity_times_mean_free_path_along_worst_axis_1e-16_ohm_m2": 14.4}, "structure": {"cell": {"a": 9.118, "b": 8.657, "c": 5.132, "beta": 101.87}, "sites": [["Ag", "4i", 0.2527, 0, 0.7452], ["Ag", "8j", 0.2463, 0.3323, 0.75], ["Ga", "2a", 0, 0, 0], ["Al", "2d", 0, 0.5, 0.5], ["Al", "4g", 0, 0.3326, 0], ["Al", "4h", 0, 0.1652, 0.5]], "relaxed_in": "r²SCAN", "starting_structure": "a calculated one from the Alexandria database"}, "ground_state": {"method": "r²SCAN", "program": "dft", "energy_above_hull_meV_per_atom": 41, "magnetic_order": "none"}, "notes_on_the_results": {"notes": ["The plasma frequency is 7.87 eV at 5° from c, 7.32 along b and 6.24 at 5° from the normal to the bc plane, with a root mean square of 7.18. On their own k-mesh, these sums have 0.30 states per eV and atom at the Fermi level.", "The resistivity times λ is 8.70 × 10⁻¹⁶ Ω m² at 4° from c, 9.70 along b and 14.4 at 4° from the normal to the bc plane, with a harmonic mean of 10.4."]}, "run_times": {"this_property": ["r²SCAN single point with band energies, 17 runs (12 atoms, 288 k-points): from 9 s (bands at 115 k-points) to 32 s (bands at 826 k-points) on 16 vCPUs (AMD EPYC), summing to 5.7 min.", "BoltzTraP2, band interpolation and Boltzmann transport, 4 runs (12 atoms, 7 bands): from 13 s (115 irreducible k-points) to 29 s (2,147 irreducible k-points) on 4 vCPUs (Intel Xeon), summing to 71 s.", "BoltzTraP2, band interpolation and Boltzmann transport (12 atoms, 7 bands, 6,354 irreducible k-points): 2.6 min on 32 vCPUs (AMD EPYC).", "Together these used 3.0 vCPU-hours."]}}